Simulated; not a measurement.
{"series": "The step along [010] between Al-ended (100) terraces, on the (501) faces of B2 crystals", "what_changes": "the crystal", "about": "These values are gathered from the members' own records, and the series may have further members that aren't given here. A pair of members is compared in the methods that have both. The methods disagree on it if two put it in opposite orders, each by more than any stated margin, and it's otherwise too close to tell if one is within that margin. Signs are counted likewise. A percentage is null where the mean size is within the margin. Agreement between methods doesn't show that they're right.", "quantities": [{"quantity": "the step's energy, in meV/Å, with its lowest ending and the chemical potentials midway", "methods_and_checks": ["Single points in VASP on PBEsol's structures, each stretched to the method's own bulk lattice, at 0 K and with no reconstruction. The slabs are about 18 Å thick, with 0.3 eV of smearing. The method missed our check against 13 measured step energies: r²SCAN+rVV10 was within 20% on Cu, Ag, Pt and Pb, but far off on TiN(111) and Nb(110). Its dipoles were 28% and 76% under two measured ones."], "members": [{"member": "NiAl", "note": "Of the first ending: A numerical check moves PBEsol's 25 meV by 10 meV, so the values may be off by about as much. The energy is negative in RPBE, by which the unreconstructed terrace may be unstable against forming steps.", "r²SCAN+rVV10": 18.0, "PBEsol": 8.6, "RPBE": -28.4, "LDA": 13.8}, {"member": "RuAl", "r²SCAN+rVV10": 348.4, "PBEsol": 318.0, "RPBE": 290.4, "LDA": 315.6}], "agreement": {"margin": 3.0, "all methods": {"on_each_member's_sign": {"agree": 1, "disagree": 1}, "on_each_pair's_order": {"agree": 1, "disagree": 0}}, "PBEsol against r²SCAN+rVV10": {"on_each_member's_sign": {"agree": 2, "disagree": 0}, "on_each_pair's_order": {"agree": 1, "disagree": 0}, "mean_difference": -19.9, "mean_absolute_difference_as_percent_of_the_mean_size": 10.9, "mean_absolute_difference_in_changes_between_members_as_percent_of_their_mean_size": 6.4}, "RPBE against r²SCAN+rVV10": {"on_each_member's_sign": {"agree": 1, "disagree": 1}, "on_each_pair's_order": {"agree": 1, "disagree": 0}, "mean_difference": -52.2, "mean_absolute_difference_as_percent_of_the_mean_size": 28.5, "mean_absolute_difference_in_changes_between_members_as_percent_of_their_mean_size": 3.5}, "LDA against r²SCAN+rVV10": {"on_each_member's_sign": {"agree": 2, "disagree": 0}, "on_each_pair's_order": {"agree": 1, "disagree": 0}, "mean_difference": -18.5, "mean_absolute_difference_as_percent_of_the_mean_size": 10.1, "mean_absolute_difference_in_changes_between_members_as_percent_of_their_mean_size": 8.7}}}, {"quantity": "the step's dipole, in debye for each period, with its lowest ending and the chemical potentials midway", "methods_and_checks": ["Single points in VASP on PBEsol's structures, each stretched to the method's own bulk lattice, at 0 K and with no reconstruction. The slabs are about 18 Å thick, with 0.3 eV of smearing. The method missed our check against 13 measured step energies: r²SCAN+rVV10 was within 20% on Cu, Ag, Pt and Pb, but far off on TiN(111) and Nb(110). Its dipoles were 28% and 76% under two measured ones."], "members": [{"member": "NiAl", "note": "Of the first ending: A numerical check moves PBEsol's 25 meV by 10 meV, so the values may be off by about as much. The energy is negative in RPBE, by which the unreconstructed terrace may be unstable against forming steps.", "r²SCAN+rVV10": -0.164, "PBEsol": -0.147, "RPBE": -0.148, "LDA": -0.15}, {"member": "RuAl", "r²SCAN+rVV10": -0.513, "PBEsol": -0.464, "RPBE": -0.487, "LDA": -0.459}], "agreement": {"margin": 0.02, "all methods": {"on_each_member's_sign": {"agree": 2, "disagree": 0}, "on_each_pair's_order": {"agree": 1, "disagree": 0}}, "PBEsol against r²SCAN+rVV10": {"on_each_member's_sign": {"agree": 2, "disagree": 0}, "on_each_pair's_order": {"agree": 1, "disagree": 0}, "mean_difference": 0.033, "mean_absolute_difference_as_percent_of_the_mean_size": 9.7, "mean_absolute_difference_in_changes_between_members_as_percent_of_their_mean_size": 9.2}, "RPBE against r²SCAN+rVV10": {"on_each_member's_sign": {"agree": 2, "disagree": 0}, "on_each_pair's_order": {"agree": 1, "disagree": 0}, "mean_difference": 0.021, "mean_absolute_difference_as_percent_of_the_mean_size": 6.2, "mean_absolute_difference_in_changes_between_members_as_percent_of_their_mean_size": 2.9}, "LDA against r²SCAN+rVV10": {"on_each_member's_sign": {"agree": 2, "disagree": 0}, "on_each_pair's_order": {"agree": 1, "disagree": 0}, "mean_difference": 0.034, "mean_absolute_difference_as_percent_of_the_mean_size": 10.0, "mean_absolute_difference_in_changes_between_members_as_percent_of_their_mean_size": 11.5}}}]}